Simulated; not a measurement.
{"formula": "Ti2PtGa2", "space_group": "P4/mbm", "property": "electric field gradients and quadrupole couplings", "method": {"name": "r²SCAN", "program": "dft", "known_error": "These runs use's own PAW data, which differ from the ground state's."}, "notes": ["The gradients are for atoms at rest. Vzz is the tensor's principal value of largest size. A coupling is the size of eQVzz/h, for the isotope's tabulated quadrupole moment Q (Stone, IAEA, INDC(NDS)-0833, 2021).", "Spin–orbit coupling is left out, which can move the gradients at and beside Pt. In our tests it moved some heavy elements' by next to nothing, and Bi's in Bi₂Se₃ by over half.", "We haven't compared a gradient at Pt with measurement, so the known error doesn't cover it."], "caution": "Some of these results are doubtful; see the notes after them.", "structure": {"cell": {"a": 6.36, "c": 3.893}, "sites": [["Ti", "4g", 0.1673, 0.6673, 0], ["Pt", "2b", 0, 0, 0.5], ["Ga", "4h", 0.3642, 0.8642, 0.5]], "relaxed_in": "r²SCAN", "starting_structure": "a calculated one from the Alexandria database"}, "values": {"sites": {"Ti": {"Vzz_1e21_V_per_m2": -3.09, "asymmetry": 0.13, "isotope": "49Ti", "quadrupole_coupling_size_MHz": 18.5, "highest_NQR_line_MHz": 3.95}, "Pt": {"Vzz_1e21_V_per_m2": -1.91, "asymmetry": 0.0, "Vzz_axis": "along c"}, "Ga": {"Vzz_1e21_V_per_m2": 3.08, "asymmetry": 0.37, "isotope": "69Ga", "quadrupole_coupling_size_MHz": 12.8, "highest_NQR_line_MHz": 6.52}}}, "ground_state": {"method": "r²SCAN", "program": "dft", "energy_above_hull_meV_per_atom": 47, "magnetic_order": "none"}, "notes_on_the_results": {"notes": ["By Löwdin's projections in the DFT code, Pt's d orbitals hold 8.91 electrons, and dxy + dx²−y² − (dxz + dyz)/2 − dz² is −0.19, with z along the axis of Vzz. These counts move charge from anions to cations, so they compare only between sites with like neighbours, and to about 0.03 electron. A positive imbalance makes Vzz more positive, but uneven p orbitals, which aren't counted, often outweigh it.", "The gradient at Pt is what is left of large parts that cancel.", "At Ti and Ga, a coarser mesh of k-points may change the gradient by up to a quarter, or by 0.04 × 10²¹ V/m² where it is small."]}, "run_times": {"this_property": ["r²SCAN single point with electric field gradients (10 atoms, 2,430 k-points): 47 s on 4 vCPUs (Intel Xeon).", "r²SCAN single point with electric field gradients on a coarser k-mesh as a check (10 atoms, 1,100 k-points): 60 s on 4 vCPUs (Intel Xeon).", "r²SCAN single point (10 atoms, 576 k-points): 26 s on 4 vCPUs (AMD EPYC).", "Together these used 8.9 vCPU-minutes."]}}